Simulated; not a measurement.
{"what": "The passage of one K atom through monolayer 1H-MoS₂ with three empty S columns about one ring.", "series": ["Metals through monolayer 1H-MoS₂ with three empty S columns about one ring (the metal changes)", "K through openings in monolayer 1H-MoS₂ (the opening changes)"], "method": "Plane-wave PAW DFT in our DFT code, with a smooth cutoff about 450 eV, Gaussian smearing of 0.01 eV, a dipole correction and a search for lower electronic states at each minimum and top. Structures, and every value that names no other method, are from r²SCAN+rVV10 on Γ alone, at its own lattice constant. The values of HSE06+rVV10, rev-vdW-DF2, RPBE are single points at those structures, and not their own minima or saddles. HSE06's rVV10 has our DFT code's own fitted damping. RPBE has no dispersion. Each value under energies includes the change that r²SCAN+rVV10 gave on a Γ-centred 3×3 k-mesh. The periodic cell is neutral, with one guest, and the sheet free-standing, with no substrate, metal film or field. Energies are static, with no zero-point or thermal terms, and with collinear spin and no spin–orbit coupling.", "search": "The learned potential PET-MAD-S 1.6 proposed the structures: it dropped the atom on up to ten spots of each face (or of one, where they're alike) and put it at 16 random places in the sheet, all within 2.4 Å of the defect's middle, and relaxed 10 ways through, of which 2 had their minima relaxed in DFT. The minima and tops given here were then relaxed in r²SCAN+rVV10, with every atom free and the cell fixed, the tops by a climbing elastic band. The atom was also dropped into the widest channel in r²SCAN+rVV10 itself. The path is the lowest over all those hops, which may be joined through copies by symmetry. Hops that looked far lower than the highest weren't climbed. No path was tried on which the atom stays behind in place of one of the sheet's, so a lower route may exist.", "lab_check": "The barriers are unchecked, as we found no measured one for a metal's passage through a known opening. Against related measurements, mostly on supported sheets or bulk crystals, r²SCAN+rVV10 missed two of our marks. Taking a top under the free atom's energy plus 0.3 eV as passable, it gave 4 of 5 reported outcomes (3 of them inferred with DFT's help), but not the only one that was blocked, Au at bilayer silica. For K on graphene it gave a binding 46% (0.46 eV) stronger, and a height just over 7% lower, than those on graphite, against marks of 25% and 7%. It met our marks on 6 bond lengths in graphene's holes (1.2% off on average; 4 are EXAFS fits of N-doped carbon powders) and on adatoms' sites and magnetism (5 of 6 right, but not Co's site).", "known_errors": "The search can miss a lower path or minimum. A second one, with other random starts and twice the effort, moved 5 of 58 random cases' barriers by over 0.1 eV: one down by 0.4 eV (53%), and four up by 8 to 14%. Another learned potential led DFT to a barrier over 0.1 eV lower in 2 of 27 (by 4 to 5%), and to such a deeper minimum in 1 of 28 (by 7% of its binding). Cells about twice as large moved 10 barriers by 0.05 eV on average (1.5% of their mean, but 45% of the smallest), and their binding energies by up to 7%, though the cases that depend most on the k-mesh weren't among them. In 4 cases VASP, on the same structures, differed by up to 0.02 eV in the barrier (at most 8%) and up to 0.13 eV in the binding energy (29% of that one).", "definitions": "A minimum counts if the guest has pulled none of the sheet's atoms from its place and lies within 3.2 Å of the defect's axis, or else only where no other was found. A landing is the lowest such one that an atom dropped from that side relaxed into, which can lie within the sheet, or at which the proposed paths stopped at over 2.1 Å from the middle on that side, if the way from there has the same top. A barrier is the path's top over that landing, so it leaves out the energy to get away again afterwards. The binding energy is the free atom's and the empty sheet's, less that of the deepest minimum that counts, which needn't lie on the path. A height is over the sheet's middle plane, as that lies about the atom. The solid metal is bcc K.", "empty_sheet": {"cell": "Mo27S48", "unstrained_lattice_constant_A": 3.172, "faces_are_alike": true, "widest_straight_channel_radius_to_the_nuclei_A": 1.84, "cell_moment_muB": {"r²SCAN+rVV10": 2.0, "HSE06+rVV10": 2.0, "rev-vdW-DF2": 0.0, "RPBE": 2.0}, "highest_filled_and_lowest_empty_level_from_the_upper_vacuum_eV": {"r²SCAN+rVV10": [-5.76, -5.4], "HSE06+rVV10": [-6.04, -5.14]}, "about": "This is the lowest form that was found from starts near the plain cut. One whose atoms have hopped to other sites could be lower.", "largest_move_as_the_opening_relaxed_A": 0.34}, "free_atom_moment_muB": {"r²SCAN+rVV10": 1.0, "HSE06+rVV10": 1.0, "rev-vdW-DF2": 1.0, "RPBE": 1.0}, "energies": {"barrier_from_above_eV": {"r²SCAN+rVV10": 5.18, "HSE06+rVV10": 4.66, "rev-vdW-DF2": 5.35, "RPBE": 5.9}, "binding_energy_eV": {"r²SCAN+rVV10": 3.42, "HSE06+rVV10": 3.27, "rev-vdW-DF2": 3.27, "RPBE": 2.89}, "top_over_the_free_atom_eV": {"r²SCAN+rVV10": 1.76, "HSE06+rVV10": 1.39, "rev-vdW-DF2": 2.08, "RPBE": 3.01}, "deepest_minimum_over_the_solid_metal_eV": {"r²SCAN+rVV10": -2.5}, "top_over_the_solid_metal_eV": {"r²SCAN+rVV10": 2.68}, "deepest_minimum_over_an_adatom_on_the_perfect_sheet_eV": {"r²SCAN+rVV10": -1.48, "HSE06+rVV10": -1.35, "rev-vdW-DF2": -1.65, "RPBE": -1.67}, "top_over_an_adatom_on_the_perfect_sheet_eV": {"r²SCAN+rVV10": 3.7, "HSE06+rVV10": 3.31, "rev-vdW-DF2": 3.7, "RPBE": 4.23}}, "agreement": {"barrier_from_above": "The 4 functionals span 1.24 eV (24% of r²SCAN+rVV10's value), and agree on the sign.", "binding_energy": "The 4 functionals span 0.53 eV (15% of r²SCAN+rVV10's value), and agree on the sign.", "top_over_the_free_atom": "The 4 functionals span 1.62 eV (92% of r²SCAN+rVV10's value), and agree on the sign."}, "rates": {"about": "log₁₀ of the passages a second of an atom at the upper landing, by Arrhenius's law with an assumed, and not calculated, attempt frequency of 10¹³ per second. It leaves out getting away on the far side, and the atom's leaving by easier ways.", "at_100_C": {"r²SCAN+rVV10": -57.0, "HSE06+rVV10": -49.9, "rev-vdW-DF2": -59.3, "RPBE": -66.7, "spread_in_decades": 16.7}, "at_400_C": {"r²SCAN+rVV10": -25.8, "HSE06+rVV10": -21.9, "rev-vdW-DF2": -27.1, "RPBE": -31.2, "spread_in_decades": 9.3}}, "landing_from_above": {"height_A": 3.34, "nearest_neighbours_A": {"S": [3.35, 3.36], "Mo": [3.63, 3.83]}, "guest_hirshfeld_moment_muB": 0.0, "guest_bader_charge_e": 0.88, "largest_move_of_a_sheet_atom_A": 0.22, "cell_moment_muB": {"r²SCAN+rVV10": 1.0, "HSE06+rVV10": 1.0, "rev-vdW-DF2": 1.0, "RPBE": 1.0}, "highest_filled_and_lowest_empty_level_from_the_upper_vacuum_eV": {"r²SCAN+rVV10": [-5.02, -4.54], "HSE06+rVV10": [-5.32, -4.4]}}, "top_of_the_path": {"height_A": 0.0, "nearest_neighbours_A": {"Mo": [2.37, 2.63, 2.63, 3.45, 3.47, 3.76]}, "guest_hirshfeld_moment_muB": 0.01, "guest_bader_charge_e": 0.57, "sheet_bonds_opened": ["Mo–Mo from 2.81 to 3.73 Å", "Mo–Mo from 2.84 to 4.63 Å"], "largest_move_of_a_sheet_atom_A": 1.06, "cell_moment_muB": {"r²SCAN+rVV10": 1.0, "HSE06+rVV10": 1.0, "rev-vdW-DF2": 1.0, "RPBE": 1.0}, "highest_filled_and_lowest_empty_level_from_the_upper_vacuum_eV": {"r²SCAN+rVV10": [-5.95, -5.46], "HSE06+rVV10": [-6.23, -5.4]}, "energy_of_bending_the_sheet_alone_eV": 2.34}, "path": {"about": "From above to below, in r²SCAN+rVV10, without the finer mesh. Energies count from the landing from above, and the images' include the smearing's entropy.", "steps": [{"minimum_eV": 0.0, "height_A": 3.34, "nearest_neighbours_A": {"S": [3.35, 3.36], "Mo": [3.63, 3.83]}}, {"hop": "climbed", "top_eV": 5.11, "images_height_A": [3.34, 3.26, 3.27, 2.03, 0.0, -1.98, -3.26, -3.26, -3.33], "images_eV": [0.0, 0.07, 0.01, 1.75, 5.11, 1.85, 0.01, 0.07, 0.01], "images_cell_moment_muB": [1.0, 1.0, 1.0, 1.0, 1.0, 1.0, 1.0, 1.0, 1.0], "its_dips_relaxed": [{"minimum_eV": 0.01, "height_A": 3.32, "nearest_neighbours_A": {"S": [3.37, 3.38], "Mo": [3.63, 3.87, 3.87]}}, {"minimum_eV": 0.01, "height_A": -3.33, "nearest_neighbours_A": {"S": [3.36, 3.37], "Mo": [3.63, 3.87]}}]}, {"minimum_eV": 0.0, "height_A": -3.34, "nearest_neighbours_A": {"S": [3.35, 3.36], "Mo": [3.63, 3.83]}}], "crosses_this_far_from_the_axis_A": 1.9, "higher_paths_tops_eV": [5.63]}, "structures": {"about": "Cartesian positions in Å, from r²SCAN+rVV10, of the guest and of 24 of the sheet's atoms about its way.", "cell": [[14.276, 8.242, 0.0], [-14.276, 8.242, 0.0], [0.0, 0.0, 17.0]], "empty": ["Mo 3.05 1.74 0.00", "S -3.13 3.54 1.55", "S -3.13 3.54 -1.55", "Mo 0.00 1.65 0.00", "Mo -1.56 4.42 0.00", "S 0.00 3.32 1.59", "S 0.00 3.32 -1.59", "Mo 1.56 4.42 0.00", "S 3.13 3.54 1.55", "S 3.13 3.54 -1.55", "Mo -3.07 -3.56 0.00", "S -1.51 -4.49 1.54", "S -1.51 -4.49 -1.54", "Mo 0.00 -3.51 0.00", "Mo -1.57 -0.68 0.00", "Mo 1.57 -0.68 0.00", "S 2.95 -1.66 1.58", "S 2.95 -1.66 -1.58", "Mo -4.66 -0.88 0.00", "S -2.95 -1.66 1.58", "S -2.95 -1.66 -1.58", "S -4.67 0.93 1.55", "S -4.67 0.93 -1.55", "Mo -3.05 1.74 0.00"], "landing_from_above": ["K -0.01 -2.05 3.32", "Mo 3.05 1.76 0.00", "S -3.11 3.53 1.54", "S -3.11 3.53 -1.54", "Mo 0.15 1.58 0.00", "Mo -1.54 4.40 0.00", "S 0.03 3.29 1.59", "S 0.02 3.29 -1.58", "Mo 1.56 4.42 0.00", "S 3.14 3.56 1.55", "S 3.14 3.56 -1.55", "Mo -3.10 -3.58 -0.01", "S -1.52 -4.46 1.53", "S -1.53 -4.47 -1.56", "Mo -0.03 -3.44 -0.03", "Mo -1.47 -0.88 -0.03", "Mo 1.48 -0.64 -0.02", "S 2.88 -1.62 1.58", "S 2.90 -1.63 -1.59", "Mo -4.65 -0.89 0.00", "S -2.94 -1.70 1.58", "S -2.96 -1.71 -1.59", "S -4.63 0.93 1.54", "S -4.64 0.93 -1.54", "Mo -3.01 1.72 0.00"], "top_of_the_path": ["K -1.69 0.96 0.00", "Mo 3.19 1.93 0.00", "S -3.24 3.79 1.63", "S -3.24 3.79 -1.63", "Mo 0.85 1.66 0.00", "Mo -1.62 4.43 0.00", "S 0.10 3.31 1.55", "S 0.10 3.31 -1.55", "Mo 1.63 4.52 0.00", "S 3.21 3.68 1.59", "S 3.21 3.68 -1.59", "Mo -3.10 -3.67 0.00", "S -1.59 -4.63 1.59", "S -1.59 -4.63 -1.59", "Mo -0.10 -3.73 0.00", "Mo -1.00 -1.58 0.00", "Mo 1.60 -0.86 0.00", "S 3.02 -1.74 1.59", "S 3.02 -1.73 -1.59", "Mo -4.65 -0.82 0.00", "S -2.81 -1.74 1.54", "S -2.81 -1.74 -1.54", "S -4.91 0.91 1.63", "S -4.91 0.91 -1.63", "Mo -3.73 2.15 0.00"]}, "run_times": ["relaxation with r²SCAN+rVV10 in our DFT code (3 atoms): 6 s on 8 vCPUs (AMD EPYC).", "starting structures, relaxed by the learned potential PET-MAD-S 1.6 (75 atoms): 55 s on 4 vCPUs (AMD EPYC).", "r²SCAN+rVV10 relaxations in our DFT code, with searches for lower electronic states, 26 runs (75 to 76 atoms): 267 to 1,198 s each on 16 vCPUs (AMD EPYC, Intel Xeon).", "a search for resting places and paths, by the learned potential PET-MAD-S 1.6 (76 atoms): 806 s on 8 vCPUs (AMD EPYC).", "r²SCAN+rVV10 climbing elastic band in our DFT code, with a search for lower electronic states at its top, 2 runs (76 atoms): 2,525 to 3,293 s each on 16 vCPUs (Intel Xeon).", "single points in our DFT code, with searches for lower electronic states, by r²SCAN+rVV10, rev-vdW-DF2, RPBE, 4 runs (1 to 76 atoms): 61 to 1,109 s each on 16 vCPUs (AMD EPYC, Intel Xeon).", "HSE06+rVV10 single point in our DFT code, started from r²SCAN+rVV10's, with searches for lower electronic states, 2 runs (76 atoms): 48 to 82 s each on one H100.", "single points in our DFT code, with searches for lower electronic states, by r²SCAN+rVV10 (75 atoms): 294 s on 16 vCPUs (AMD EPYC).", "HSE06+rVV10 single point in our DFT code, started from r²SCAN+rVV10's, with searches for lower electronic states, 2 runs (1 to 75 atoms): 13 to 61 s each on one H200.", "r²SCAN+rVV10 relaxation of the solid metal in our DFT code (1 atoms): 17 s on 8 vCPUs (AMD EPYC)."]}